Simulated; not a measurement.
{"step": "N2O* → NO* + N*", "covered_by": "chd*, 3 in the cell, or 1.9 a nm²", "abbreviations": {"chd": "1,3-cyclohexadiene, C6H8"}, "face": "Ru(0001)", "about": "Part of a network of reactions for the thermal atomic layer deposition of Ru on itself. The slab was cut from the crystal at rev-vdW-DF2's lattice (a = 2.711, c = 4.276 Å), and is 6.4 Å thick, with its lowest 50% of atoms held. In rev-vdW-DF2's tests of this slab with Cl, CO and an adatom, a finer k-mesh than the energies' moved an energy of adsorption by up to 0.01 eV (0.5%), a wider cell (where the site was the same) by 0.01 eV (0.6%), and more held layers by 0.07 eV (3.3%), where the percentages are of those energies' mean size.", "method": "Plane-wave PAW DFT in our DFT code. rev-vdW-DF2 made the structures and vibrations, from starts that learned potentials proposed, and r²SCAN+rVV10, optB88-vdW and RPBE are single points on those structures. optB88-vdW is close kin to rev-vdW-DF2, so their agreement shows little. RPBE has no dispersion, so it binds large fragments too weakly, to the slab and to each other. A star marks what is adsorbed. Energies are electronic, with no zero-point energy unless they say so. PET-MAD ran with D3 dispersion. The slab is Ru100, with its lowest 50 atoms held, in a cell of 1.59 nm² by 25 Å, with a dipole correction. Its k-mesh is 2×2 shifted for structures and 3×3 shifted for energies, which are extrapolated from a Gaussian smearing of 0.2 eV. Each energy had a search for lower electronic states. rev-vdW-DF2's also tested for a magnet, and the other methods have spin only where it found one. In a bond or a structure the slab's atoms are marked (s) and the layer's (l), and z is from the slab's highest atom under the layer alone. Atoms count as bonded within 1.22 times the sum of their covalent radii plus 0.1 Å, and hollows of different stacking aren't told apart. Wavenumbers are with the slab held still, so by the reduced mass the stretch of a bond to one of its atoms is too low, by up to about half where that atom is much the lighter. The layer is held still too, so the stretch of a heavy atom's bond to one of its light atoms can be several times too low. The layer's copies are spectators, and whatever the equation names is added to them. Every structure has that same count, which stay whole on the slab but are arranged anew, and its energy is taken against the layer alone, as its own search arranged it, which needn't be the lowest way. What is added can squeeze the spectators into the rest of a small cell, which can cost more than on a wide face at this coverage. Only a metal atom that is added, bare or in a complex, may bond to spectators, and not if one of its ligands is their like. Any other bond to one counts as another species, and so as another step. Whether such a layer would form, or last at a process's temperature, isn't tested here. Each reactant and product is at its lowest found, in a cell of its own with the whole layer. But N2O* was sought by landing the free molecule, so a lower form may lie behind a barrier. A path may pass through such a form, and the values still count from the given one.", "the_layer_alone_in_rev-vdW-DF2": {"copies_by_their_bonds": {"C to 1 Ru (×3); C to 2 Ru; H to 1 Ru": 3}}, "search": "The learned potential PET-MAD began 18 scans and 40 guesses with the bonds half made, tried tops in 80 further arrangements of the spectators, and refined the lowest. DFT tried 3 of its lowest paths, and a lower one may exist. Moves between sites, of the spectators too, are taken to be faster than the step.", "known_errors": ["Against 15 barriers of small molecules on Ru, Rh, Ir and NiAl, derived from measurements (three are those of functionals that match molecular beams, one of them RPBE), the mean absolute error was 0.41 eV (46% of the mean size) in rev-vdW-DF2, 0.50 (55%) in r²SCAN+rVV10, 0.35 (39%) in optB88-vdW and 0.16 (18%) in RPBE. On average rev-vdW-DF2 put the 7 from the gas 0.56 eV (77%) too low, the 5 splittings on the surface 0.29 eV (31%) too low and the 3 recombinations 0.28 eV (22%) too high. In rev-vdW-DF2, 29 differences between them of over 0.2 eV (0.87 on average) were 58% off, and 86% had the right sign. So rev-vdW-DF2 missed our pass mark (0.2 eV and 25%, with differences under 50% off and 85% right in sign). RPBE met it. Trends between faces are barely tested. No measured case had a halogen, a precursor or a large ligand, or was on Mo or a silicide.", "That check is of clean faces. Among spectators only two values were checked, water's binding among O on Ru and CO's barrier to burning among O on Rh (with 0.44 of a layer, against the measured 0.5), and the mean absolute error was 0.18 eV (20% of the mean size) in rev-vdW-DF2, 0.33 (37%) in r²SCAN+rVV10, 0.18 (21%) in optB88-vdW and 0.27 (30%) in RPBE. These are too few for a pass.", "A lower arrangement may exist. A fragment that is no step's reactant has seldom had such a start.", "Of 161 random states and tops on covered faces, a search twice as long from another seed found one lower by over 0.1 eV for 29 (18%), by 1.12 eV at most, and only a higher one for 25. It found one for 1 of the 2 that had none.", "In 14 random cases with no spin in the narrower cells, VASP's r²SCAN+rVV10 gave the saddles' heights over their two ends within 0.008 eV of this program's on average (1.0% of their mean size), and 0.04 eV at worst."], "outcome": "The top is a saddle that was converged on DFT's forces, with a negative curvature along its mode. DFT relaxations from its two sides gave the structures before and after it. Those could stop at 0.05 eV/Å, so either may be a shelf and no true minimum.", "top_above_the_reactants_eV": {"covered": {"rev-vdW-DF2": 0.21, "r²SCAN+rVV10": 0.3, "optB88-vdW": 0.14, "RPBE": 0.17, "range": "0.16 eV, 78% of their mean size (0.16 eV without RPBE)"}}, "top_above_the_free_molecule_eV": {"covered": {"rev-vdW-DF2": -1.39, "r²SCAN+rVV10": -1.53, "optB88-vdW": -1.39, "RPBE": -0.21, "range": "1.32 eV, 117% of their mean size (0.14 eV without RPBE)", "signs": "agree"}, "clean": {"rev-vdW-DF2": -1.18, "r²SCAN+rVV10": -1.37, "optB88-vdW": -1.15, "RPBE": -0.15}}, "top_above_the_products_eV": {"covered": {"rev-vdW-DF2": 2.27, "r²SCAN+rVV10": 2.39, "optB88-vdW": 2.25, "RPBE": 2.14, "range": "0.25 eV, 11% of their mean size (0.14 eV without RPBE)"}, "clean": {"rev-vdW-DF2": 2.23, "r²SCAN+rVV10": 2.34, "optB88-vdW": 2.22, "RPBE": 2.25}}, "reaction_energy_eV": {"covered": {"rev-vdW-DF2": -2.07, "r²SCAN+rVV10": -2.09, "optB88-vdW": -2.11, "RPBE": -1.96, "range": "0.15 eV, 7% of their mean size (0.04 eV without RPBE)", "signs": "agree"}}, "rise_of_the_top_from_the_clean_face_eV": {"rev-vdW-DF2": -0.22, "r²SCAN+rVV10": -0.17, "optB88-vdW": -0.24, "RPBE": -0.06, "range": "0.18 eV, 104% of their mean size (0.07 eV without RPBE)", "signs": "agree"}, "entrance": "PET-MAD pressed the molecule through the layer onto the slab and lifted it off in several ways, and DFT relaxed only the highest point of the lowest one or two, with the height of its centre held and springs that keep its bonds from stretching far, which can raise it. A point whose layer then moved by over 0.8 Å is passed over, so the easiest way in may be lower. It lay 5.6 Å from the slab, and at -0.11 eV against the free molecule in rev-vdW-DF2. So no clear barrier over the gas was seen, but the potential may hide one further in. The layer moved by up to 0.3 Å in that relaxation, so a point further in may lie higher.", "rates": {"about": "By transition-state theory, at kT/h over the highest in free energy of the top and the two sides, with no tunnelling, diffusion or count of equivalent paths. Where two fragments meet, a constant is per site, and is to be multiplied by both coverages. The adsorbate's atoms vibrate harmonically on a rigid slab, with imaginary modes and those under 50 cm⁻¹ raised to that, which understates the entropy of what is loosely bound. They leave out the layer's own vibrations and the entropy of its arrangements.", "°C": [200, 300, 400], "forward": {"rev-vdW-DF2_zero_point_change_to_the_top_eV": -0.02, "rev-vdW-DF2_prefactor_over_the_top_at_300_°C_per_s": "5.6e+12", "log10_rate_constant_per_s": {"rev-vdW-DF2": [10.8, 11.1, 11.4], "r²SCAN+rVV10": [9.8, 10.3, 10.7], "optB88-vdW": [11.4, 11.7, 11.9], "RPBE": [11.1, 11.4, 11.6], "range": [1.6, 1.4, 1.2], "range_without_RPBE": [1.6, 1.4, 1.2]}}, "backward": {"rev-vdW-DF2_zero_point_change_to_the_top_eV": -0.04, "rev-vdW-DF2_prefactor_over_the_top_at_300_°C_per_s": "6.5e+12", "log10_rate_constant_per_s": {"rev-vdW-DF2": [-11.0, -6.8, -3.9], "r²SCAN+rVV10": [-12.3, -7.9, -4.8], "optB88-vdW": [-10.8, -6.6, -3.7], "RPBE": [-9.6, -5.6, -2.9], "range": [2.7, 2.3, 1.9], "range_without_RPBE": [1.5, 1.3, 1.1]}}, "from_the_gas": {"about": "Of an ideal gas that is trapped at every collision, and then either leaves or takes this step, on 15 sites a nm². It assumes a free way to where the path begins, which may be a ready hole in the layer, so the real chance may be orders of magnitude lower.", "collisions_per_site_and_s_at_10_Pa": [12000.0, 11000.0, 10000.0], "log10_chance_per_collision_if_the_way_in_is_free": {"rev-vdW-DF2": [0.0, 0.0, 0.0], "r²SCAN+rVV10": [0.0, 0.0, 0.0], "optB88-vdW": [0.0, 0.0, 0.0], "RPBE": [-1.5, -1.9, -2.2], "range": [1.5, 1.9, 2.2], "range_without_RPBE": [0.0, 0.0, 0.0]}}}, "in_rev-vdW-DF2": {"apart": {"N2O*": "N to 3 Ru; N to 1 Ru; O to 1 Ru", "N*": "N to 3 Ru", "NO*": "N to 3 Ru"}, "along_the_path": {"before": {"eV_against_the_top_on_the_structures_mesh": -0.12, "parting_N1–N2_Å": 1.38, "bonded": "N to 3 Ru; N to 1 Ru; O to 1 Ru"}, "top": {"eV_against_the_top_on_the_structures_mesh": 0.0, "parting_N1–N2_Å": 1.68, "bonded": "N to 3 Ru; N to 1 Ru; O to 1 Ru"}, "after": {"eV_against_the_top_on_the_structures_mesh": -1.72, "parting_N1–N2_Å": 2.88, "bonded": "N to 3 Ru (×2); O to 1 Ru"}}, "at_the_top": {"bonds_to_the_slab_Å": {"N1–Ru(s)": [1.96, 2.01, 2.04], "N2–Ru(s)": [2.08], "O3–Ru(s)": [2.13]}, "own_bonds_Å": {"N1–N2": 1.68, "N2–O3": 1.3}, "bader_charge_e": -1.3, "bader_charges_e": {"N1": -0.72, "N2": 0.01, "O3": -0.58}, "work_function_eV": {"the_layer_alone": 3.68, "with_it": 3.93}, "wavenumbers_cm-1": "329i 185 229 343 396 463 505 613 1012", "to_the_nearest_spectators_Å": ["O3–H(l) 2.70", "N2–H(l) 2.80", "N1–H(l) 3.96"], "structure_Å": "N1 0.00 0.00 1.08; N2 -0.99 -1.10 1.87; O3 -0.40 -2.26 1.89; Ru(s) 1.38 -0.73 -0.10; Ru(s) -0.08 1.66 -0.05; Ru(s) -1.49 -0.72 -0.11; Ru(s) -0.10 -3.00 -0.08; H(l) -2.22 -4.21 2.34; H(l) -3.22 0.56 2.18; H(l) -0.08 3.70 2.48"}}, "notes": ["Some of the clean face's values are from a cell of another width."], "run_times": ["a search for a fragment's layers with the learned potential PET-MAD (226 atoms): 4,389 s on 16 vCPUs (AMD EPYC).", "anneals by molecular dynamics, and relaxations with a learned potential, and not DFT (142 atoms): 111 s on one shared H100.", "relaxations with a learned potential, and not DFT (142 atoms): 1 s on one shared H100.", "rev-vdW-DF2 relaxation of a slab in our DFT code, 4 runs (142 atoms): 220 to 379 s each on 16 vCPUs (AMD EPYC).", "rev-vdW-DF2 single point on a slab in our DFT code, with a search for lower electronic states, 3 runs (142 to 145 atoms): 130 to 1,079 s each on 16 vCPUs (AMD EPYC, Intel Xeon).", "a search for a fragment's poses with the learned potential PET-MAD (103 atoms): 631 s on 16 vCPUs (AMD EPYC).", "a search for a step's saddles with the learned potential PET-MAD, 2 runs (103 to 145 atoms): 449 to 1,020 s each on 16 vCPUs (Intel Xeon).", "a search for a fragment's poses among spectators with the learned potential PET-MAD (145 atoms): 1,085 s on 16 vCPUs (AMD EPYC).", "rev-vdW-DF2 search for a saddle and its ends in our DFT code, with the learned potential PET-MAD choosing the steps (145 atoms): 1,442 s on 16 vCPUs (AMD EPYC).", "r²SCAN+rVV10 single point on a slab in our DFT code, with a search for lower electronic states, 2 runs (142 to 145 atoms): 298 to 1,334 s each on 16 vCPUs (AMD EPYC, Intel Xeon).", "optB88-vdW single point on a slab in our DFT code, with a search for lower electronic states, 2 runs (142 to 145 atoms): 106 to 196 s each on 16 vCPUs (AMD EPYC, Intel Xeon).", "RPBE single point on a slab in our DFT code, with a search for lower electronic states, 2 runs (142 to 145 atoms): 69 to 90 s each on 16 vCPUs (AMD EPYC, Intel Xeon).", "rev-vdW-DF2 force constants of an adsorbate by finite differences in our DFT code (145 atoms): 591 s on 16 vCPUs (AMD EPYC)."]}